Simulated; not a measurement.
{"formula": "Ni2RuZnN", "space_group": "P4/mmm", "property": "optical response and colour of a metal", "method": {"name": "r²SCAN", "program": "dft", "known_error": "In our tests on 21 metals, its reflectance near 633 nm missed the measured one by 4 percentage points in the median, but by 19 to 28 in copper, TiN and AuAl₂, and in an earlier test by 38 in VN."}, "notes": ["The spectrum is that of independent particles, without local fields or spin–orbit coupling. The free electrons' damping isn't calculated, but taken as 0.1 eV. The transitions between bands are smeared by 0.1 eV, and their lifetimes, which would smooth peaks and dips, are left out.", "A reflectance is a flat surface's at normal incidence, and the colour is that of its mirror reflection in daylight. They and ε are means over polarisations. The film is free-standing and has that mean ε, and the sunlight is AM1.5G. The sphere is far smaller than the wavelength, and a value for a range is a mean over photon energy.", "These are the figures of the magnetic order that is given, and can change much with that order. The plasma energy and colour can be far off if the moments are false.", "The lowest plasmon is taken as the first energy at which ε₁ rises through zero with an ε₂ under 2, or under 5 if that zero is sharp. The strongest peak of energy loss can lie far higher. Over 8 eV ε₁ often grazes zero, so the plasmon can be many eV wide, and another zero could have counted. Its energy hasn't been tested against measurement."], "caution": "The crystal's structure or ground state is in some doubt; see the notes after the results.", "structure": {"cell": {"a": 3.772, "c": 3.91}, "sites": [["Ni", "2e", 0, 0.5, 0.5], ["Ru", "1a", 0, 0, 0], ["Zn", "1c", 0.5, 0.5, 0], ["N", "1b", 0, 0, 0.5]], "relaxed_in": "r²SCAN", "starting_structure": "a calculated one from the Alexandria database"}, "values": {"unscreened_plasma_energy_of_free_electrons_eV": 4.02, "least_unscreened_plasma_energy_over_polarisations_eV": 2.49, "polarisation_of_plasmon_and_onset": "along c", "lowest_plasmon_eV": 14.59, "interband_onset_eV": null, "reflectance_percent": {"450 nm": 40, "550 nm": 48, "633 nm": 52, "650 nm": 52}, "permittivity_at_633_nm": {"ε1": 0.72, "ε2": 17}, "interband_ε2": {"0.5 eV": 18, "0.75 eV": 18, "1 eV": 33, "1.25 eV": 32, "1.5 eV": 23, "2 eV": 17, "3 eV": 8.1, "5 eV": 9.0}, "colour_CIELAB": {"L*": 75, "a*": 1, "b*": 9, "C*": 9}, "sunlight_absorbed_by_an_opaque_piece_percent": 46, "daylight_through_a_10_nm_film_percent": 30, "width_of_hyperbolic_range_eV": 0.29, "absorption_of_a_small_sphere_in_water_um2_per_um3": {"400 to 700 nm": 18, "700 to 1350 nm": 5.6}, "mean_interband_ε2_from_800_to_2500_nm": 26}, "ground_state": {"method": "r²SCAN", "program": "dft", "energy_above_hull_meV_per_atom": 60, "magnetic_order": "ferromagnetic", "kind_of_order_is_decided_in_this_method": false}, "notes_on_the_results": {"notes": ["The free electrons' plasma energy is 4.02 eV (2.5 across c and 6.0 along c). The plasmon is given for light polarised along c, where the crystal conducts best. That polarisation's ε₁ first rises through zero at 2.28 eV, but with an ε₂ of 7.1 that is too damped to count as a plasmon. The lowest zero that is sharp, or has little loss, is the plasmon at 14.59 eV.", "Up to 8 eV, the mean ε₂ of the transitions between bands has local peaks of 38 at 1.1 eV, 16 at 3.8 eV and 13 at 5.4 eV. For light polarised along c, the ε₂ of the transitions between bands is already over 1 at 0.3 eV, the lowest energy that is looked at, so no onset is given. A clear window, in which it stays under 1 just above the plasmon, is looked for only where the plasmon lies under 5 eV.", "At 633 nm, by axis, ε is 3.3 + 19i across c and −4.5 + 14i along c. Depending on the polarisation, it reflects 51% across c and 55% along c, a contrast of 5 points by the unrounded values.", "Between 0.5 and 5 eV, a small sphere of it in water absorbs with its most prominent peak at 4.69 eV, where its cross-section for each volume is 49 μm² per μm³ and ε is −1.7 + 6.9i for the polarisation that absorbs most. The sphere's plasmon needs ε₁ near −3.5 and a small ε₂.", "From 0.67 eV to 0.96 eV the crystal is hyperbolic: ε₁ is negative for one polarisation and positive for another, and in both larger in size than ε₂. The loss matters least at 0.81 eV, where ε is 29 + 21i across c and −33 + 23i along c. Its lower end is set by the positive ε₁, and just beyond it ε is 22 + 22i across c. Its upper end is set by the positive ε₁, and just beyond it ε is 37 + 37i across c.", "The remaining notes are on the crystal's structure and ground state.", "The magnetic order is undecided, since the lowest states are too close to rank with confidence. DFT often gives a metal weak moments that the real one lacks, so this one's may not be real."]}, "run_times": {"this_property": ["r²SCAN single point with independent-particle optics (5 atoms, 1,458 k-points, 70 bands, k·p interpolation between the k-points, spin-polarised): 2.4 min on 4 vCPUs (Intel Xeon)."]}}